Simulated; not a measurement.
{"formula": "ZnSe", "space_group": "F-43m", "property": "the optical frequencies, with the atoms that move in each", "method": {"name": "lattice dynamics at Γ, starting from the crystal as relaxed in HSEsol", "program": "our DFT code", "run_in": "HSEsol", "as_run": ["Our DFT code calculated the vibrations at Γ by perturbation theory in HSEsol, for the relaxed crystal."], "in_general": "The harmonic frequencies at the zone centre of the primitive cell are calculated in the ground state's own method and magnetic order, for a metal or an insulator. They leave out the longitudinal shift, anharmonicity and the rest of the zone, so they can't show that a crystal is stable. Against 15 or more crystals' measurements, r²SCAN's and HSE06's highest frequency was typically 2 or 3% off, more if soft. Our DFT code gives the force constants, or VASP the forces on displaced atoms, from which our own scripts take them. The scripts impose the crystal's symmetry and the acoustic sum rule, and find the modes."}, "notes": ["Our DFT code calculated the vibrations at Γ by perturbation theory in HSEsol, for the relaxed crystal."], "values": {"lowest_optical_vibration_at_Γ_in_cm⁻¹": 212, "highest_vibration_at_Γ_without_the_longitudinal_shift_in_cm⁻¹": 212}, "structure": {"cell": {"a": 5.635}, "sites": [["Zn", "4a", 0, 0, 0], ["Se", "4c", 0.25, 0.25, 0.25]], "relaxed_in": "HSEsol", "starting_structure": "a measured one from the Crystallography Open Database"}, "notes_on_the_results": {"notes": ["Optical vibrations at Γ in cm⁻¹: 212 (×3). Its kinetic energy is 55% Zn and 45% Se. In a polar crystal these are the transverse frequencies.", "Each element's frequency in cm⁻¹, if one of its atoms moved in every primitive cell, all in step, with the other atoms held, as a root mean square over sites and directions: Zn 157 and Se 143. That leaves out the forces between an atom and its own copies, the nearest 4.0 Å away, so an atom that moved alone could be far faster. The root mean square of all the frequencies at Γ, with the three acoustic ones as zero, is 150 cm⁻¹."]}, "run_times": {"this_calculation": ["Our DFT code, HSEsol DFPT Γ-point phonons with their ground state (2 atoms, 7×7×7 k-mesh): 35 s on 16 vCPUs (Intel Xeon)."]}}